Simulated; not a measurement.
{"title": "Diffusion of Pt through ScAl, by Sc vacancies", "series": ["Guests in ScAl, on the Sc site", "Pt in intermetallic compounds, on a host atom's site"], "method": "Plane-wave PAW DFT in our DFT code, in a neutral periodic cell of the ideal crystal, of fixed size, at 0 K, with no zero-point energy or spin–orbit coupling. The learned potential PET-OMat-S 1.0 proposed starting structures, and gives none of the values. r²SCAN relaxed them with quicker settings: a 2×2×2 k-mesh, a smearing of 0.2 eV, coarser grids, larger cores for a host's late metals, and plane waves that fade out around 390 eV. r²SCAN's energies are single points at those structures, on a 5×5×5 mesh (interpolated from a coarser one) with that cutoff at 570 eV and a search for lower electronic and magnetic states, and are extrapolated from a smearing of 0.1 eV to none. PBEsol, RPBE and optB86b-vdW gave single points on the coarse mesh, with spin only where r²SCAN has moments and with those structures stretched to each one's own lattice, and take r²SCAN's correction for the mesh.", "search": "The potential found 10 forms and tried 81 paths between them. r²SCAN then made 14 relaxations, screened the saddles that could matter by single points, and made 9 climbing-image elastic bands, from bent starts. No saddle's vibrations were calculated. The search allows one vacancy, within 6.1 Å of the guest, and at most one host atom on a wrong site, so it leaves out clusters of vacancies. This is diffusion through the perfect lattice, while in a real film grain boundaries are often much faster.", "definitions": "The migration barrier is the highest saddle of the lowest path found on which the guest can travel without end, over the defect's lowest form. The pair has to travel as a whole, so the vacancy must also get round the guest, or leave it and come back. A binding energy is positive where the two attract. The activation energies are the highest saddle over the lone guest on its site, with and without the cost of making the vacancy, and hold at low temperature while few guests are paired. But where a vacancy costs less than the binding energy, most guests on these sites are paired in equilibrium, so the one with equilibrium vacancies counts from the pair, and equals the migration barrier. Clusters aren't allowed for. A guest that prefers another sort of site has to pay that difference too. A removed host atom goes to a reservoir at either of two limits. Each is where the host meets that pure element (hexagonal close-packed Sc; face-centred cubic Al) or, if that comes first, where the other element's vacancies cost nothing. Each method has its own limits, which are named as in r²SCAN. These are outer bounds, which ignore antisites, the host's other compounds and any that the guest would form. A relaxation volume is by how much the defect would swell a free crystal, and directions are on the conventional cell's three axes.", "known_errors": "Against measurements, the main method's activation energies with equilibrium vacancies, taken at a pure element's chemical potential or midway between the two and not at these records' narrower limits, were 51% off on average (2.25 eV, and at worst 101% too high, for Mo in MoSi₂) for 10 cases in TiC, ZrC, NbC, NiAl, MoSi₂, TiSi₂, CoSi₂ and TiN, and 9 were too high. That misses our mark for the values. The other functionals erred alike. The cell's size and the search's limits explain a part. The rest, which wasn't tested, is probably that real samples are off stoichiometry, and diffuse by clusters of defects or along boundaries. So diffusion in a real film may be many decades faster. The barrier wasn't checked apart from the other terms. In tests, a final mesh 1.6 times as dense moved 9 barriers by 0.01 eV on average (0.4% of their size, and 0.03 eV at most), and 21 vacancies' formation energies by 0.03 eV on average (1.4% of their size, and 0.13 eV at most). Cells of twice the size moved 14 barriers by 0.09 eV on average (3.0% of their size, and 0.39 eV at most), and 12 vacancies' formation energies by 0.07 eV on average (2.3% of their size, and 0.29 eV at most). VASP in our DFT code's place moved 7 barriers by 0.01 eV on average (0.3% of their size, and 0.02 eV at most), and 4 vacancies' formation energies by 0.01 eV on average (0.3% of their size, and 0.02 eV at most). The search can miss a lower path or form. Of 53 routes that a test searched again, twice as hard and with other potentials, 4 ended with a saddle or a resting form over 0.1 eV lower, and 2 with one that much higher, by up to 23% of the barrier. Binding energies are less sure in proportion. The denser mesh moved 7 of them by 0.03 eV on average (9% of their size, and 0.06 eV at most), and the larger cells moved 10 by 0.04 eV (10%, and 0.14 eV at most).", "doubts": ["Some of these results are doubtful; see the notes after them."], "host": {"name": "ScAl", "structure": "CsCl type", "space_group": "Pm-3m (221)", "r²SCAN lattice constants, Å": [3.371, 3.371, 3.371], "r²SCAN bulk modulus, GPa": 81, "supercell": "108 sites, at least 14.3 Å from their images", "formation energy, eV per atom": {"r²SCAN": -0.49, "PBEsol": -0.47, "RPBE": -0.43, "optB86b-vdW": -0.48}, "r²SCAN mean Bader charges, e": {"Sc": 1.28, "Al": -1.28}, "r²SCAN chemical potentials, in eV from the pure elements'": {"Sc-rich": {"Sc": 0.0, "Al": -0.98}, "Al-rich": {"Sc": -0.98, "Al": 0.0}}}, "values": {"migration barrier, eV": {"r²SCAN": 1.12, "PBEsol": 1.11, "RPBE": 0.98, "optB86b-vdW": 1.01}, "vacancy's formation energy, eV": {"against pure Sc": {"r²SCAN": 1.25, "PBEsol": 1.28, "RPBE": 1.04, "optB86b-vdW": 1.15}, "Sc-rich": {"r²SCAN": 1.25, "PBEsol": 1.28, "RPBE": 1.04, "optB86b-vdW": 1.15}, "Al-rich": {"r²SCAN": 0.26, "PBEsol": 0.35, "RPBE": 0.17, "optB86b-vdW": 0.2}}, "activation energy with equilibrium vacancies, eV": {"Sc-rich": {"r²SCAN": 2.21, "PBEsol": 2.28, "RPBE": 1.88, "optB86b-vdW": 2.04}, "Al-rich": {"r²SCAN": 1.22, "PBEsol": 1.35, "RPBE": 1.01, "optB86b-vdW": 1.09}}, "binding energy of the lowest pair, eV": {"r²SCAN": 0.16, "PBEsol": 0.11, "RPBE": 0.14, "optB86b-vdW": 0.11}, "activation energy at a fixed concentration of vacancies, eV": {"r²SCAN": 0.96, "PBEsol": 1.0, "RPBE": 0.84, "optB86b-vdW": 0.89}, "r²SCAN binding energy of a pair 4.77 Å apart, partly with the quicker settings, eV": -0.4, "the path's highest hop that moves the guest": {"in which": "an atom of Al moves 2.23 Å and the guest moves 1.98 Å", "its top over the lowest pair, eV": {"r²SCAN": 1.05, "PBEsol": 1.02, "RPBE": 0.88, "optB86b-vdW": 0.92}}, "directions": "That barrier is for travel in all three dimensions.", "agreement": "r²SCAN, PBEsol, RPBE and optB86b-vdW put the migration barrier from 0.98 to 1.12 eV, a spread of 13% of r²SCAN's value."}, "rates": {"about": "Each is log₁₀ of a rate in s⁻¹, as ν exp(−E/kT) with that functional's energy. ν is 2.5 THz, the frequency in a sine-shaped well of the limiting hop's r²SCAN height, length and mass. That leaves out the entropy and the number of equivalent hops, which can add two or more decades, and an error of 0.1 eV is 0.75 decades at 400 °C.", "one pair's passages over the highest saddle": {"100 °C": {"r²SCAN": -2.7, "PBEsol": -2.6, "RPBE": -0.8, "optB86b-vdW": -1.2}, "400 °C": {"r²SCAN": 4.0, "PBEsol": 4.1, "RPBE": 5.1, "optB86b-vdW": 4.8}, "800 °C": {"r²SCAN": 7.2, "PBEsol": 7.2, "RPBE": 7.8, "optB86b-vdW": 7.7}}}, "the lowest form, in r²SCAN": {"form": "The guest is on a site of Sc, 0.22 Å from its centre. Empty site: Sc (3.2 Å from the guest).", "guest's nearest atoms' distances, Å": {"Al": [2.61, 2.61, 2.61, 2.61, 2.69, 2.69, 2.69, 2.69], "Sc": [3.33, 3.33, 3.33, 3.34]}, "guest's Bader charge, e": -3.32, "guest's Bader volume, Å³": 32.1, "guest's moment, μB": 0.0, "relaxation volume, Å³": -17.2, "atoms around the guest (x y z from it, Å)": "Al -1.44 1.45 1.62; Al -1.44 -1.45 1.62; Al 1.45 1.45 1.62; Al 1.45 -1.45 1.62; Al -1.46 -1.47 -1.71; Al -1.46 1.47 -1.71; Al 1.47 1.47 -1.71; Al 1.47 -1.47 -1.71; Sc -3.33 0.00 -0.10; Sc 0.00 3.33 -0.10; Sc 0.00 -3.33 -0.10; Sc 3.34 0.00 -0.10"}, "the highest saddle, in r²SCAN": {"on a hop in which": "an atom of Sc moves 3.59 Å", "that atom's nearest atoms' distances, Å": {"Pt": [2.62], "Al": [2.74, 2.77, 2.84, 3.24]}, "guest's nearest atoms' distances, Å": {"Sc": [2.62, 2.64, 2.67, 2.89, 2.97, 2.97], "Al": [2.74, 2.91, 3.01, 3.01, 3.18]}, "guest's Bader charge, e": -2.75, "guest's Bader volume, Å³": 31.0, "guest's moment, μB": 0.0, "relaxation volume, Å³": -10.4, "atoms around the guest (x y z from it, Å)": "Sc -1.90 1.80 0.13; Sc 1.30 -1.37 1.84; Sc 1.29 -1.34 -1.92; Al 1.29 1.93 1.46; Sc 1.36 2.02 -1.57; Al 2.91 0.16 0.00; Sc -2.11 -1.43 1.53; Sc -2.07 -1.39 -1.61; Al -0.65 0.62 2.87; Al -0.21 -3.01 -0.05; Al -0.70 0.65 -3.03"}, "path": {"about": "Energies here are r²SCAN's with the quicker settings, over form A, which is the lowest with the final ones. These hops can be repeated without end, and each round advances the guest by 1.95 Å along [1 -1 1] on average.", "forms": {"A": {"energy, eV": 0.0, "form": "The guest is on a site of Sc, 0.22 Å from its centre. Empty site: Sc (3.2 Å from the guest)."}, "B": {"energy, eV": 0.34, "form": "The guest is on a site of Al, 0.54 Å from its centre. Empty or shared site: Sc (2.4 Å from the guest). An atom of Al (2.7 Å from the guest) stands on a site of Sc."}, "C": {"energy, eV": 0.66, "form": "The guest is on a site of Al, 0.51 Å from its centre. Empty or shared site: Sc (2.4 Å from the guest). An atom of Al (2.7 Å from the guest) stands on a site of Sc."}, "D": {"energy, eV": 0.56, "form": "The guest is on a site of Sc, 0.58 Å from its centre. Empty site: Sc (4.2 Å from the guest)."}}, "hops": [{"from": "B", "to": "C", "in which": "an atom of Sc moves 3.59 Å", "top, eV": 1.09}, {"from": "C", "to": "D", "in which": "an atom of Al moves 2.23 Å and the guest moves 1.98 Å", "top, eV": 1.08}, {"from": "D", "to": "C", "in which": "an atom of Al moves 2.23 Å and the guest moves 1.98 Å", "top, eV": 1.08}, {"from": "C", "to": "B", "in which": "an atom of Sc moves 3.59 Å", "top, eV": 1.09}, {"from": "B", "to": "B", "in which": "an atom of Al moves 3.3 Å", "top, eV": 0.9}]}, "notes_on_the_results": {"doubts": ["With the highest saddle the whole cell distorts (its far half by 0.16 Å), so that energy may depend much on the cell's size.", "In r²SCAN the guest and a vacancy on the Sc sites still repel by 0.40 eV when 4.77 Å apart. If that comes from the cell's size, that site's solution, binding and activation energies are off by up to as much.", "A host atom's hop limits the path, and atoms can take wrong sites well under its top. Cycles with two host atoms on wrong sites weren't tried, so the barrier is an upper bound."]}, "run_times": ["r²SCAN relaxation of the perfect supercell, in our DFT code (108 atoms): 83 s on 16 vCPUs (AMD EPYC).", "r²SCAN single points at the full cutoff, on the fine mesh with a search for lower electronic states, and on the coarse mesh, in our DFT code, 7 runs (107 to 108 atoms): 34 to 49 s each on one H100.", "single points in PBEsol, RPBE, optB86b-vdW, in our DFT code, 4 runs (107 to 108 atoms): 10 to 29 s each on one H100.", "relaxations of a reference crystal or molecule in each functional, in our DFT code, 8 runs (1 to 2 atoms): 6 to 34 s each on 8 vCPUs (AMD EPYC, AMD EPYC 9755).", "a search for forms and paths with the learned potential PET-OMat-S 1.0, which only proposes structures (107 atoms): 673 s on 8 vCPUs (AMD EPYC).", "a stretch of the search for the lowest path, which is many r²SCAN relaxations and elastic bands, in our DFT code (107 atoms): 236 s on one H100.", "a search for single sites' forms with the learned potential PET-OMat-S 1.0, which only proposes structures, 2 runs (107 to 108 atoms): 50 to 115 s each on 4 vCPUs (Intel Xeon).", "r²SCAN relaxations of one site, in our DFT code, 2 runs (107 to 108 atoms): 85 to 159 s each on 8 vCPUs (AMD EPYC, AMD EPYC 9755)."]}